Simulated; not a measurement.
{"formula": "NaCuHg2F8", "space_group": "Cmmm", "property": "effective masses", "method": {"name": "r²SCAN without spin–orbit coupling or phonons, as the bare bands' conductivity masses, averaged over each edge's carriers at 300 K", "program": "The DFT code and BoltzTraP2 26.3.1"}, "notes": ["A carrier's mass is the harmonic mean over directions.", "The distance to the next band is the least at one k-point, among the states within 0.1 eV of the edge.", "The masses are averaged over magnetic domains.", "Spin–orbit coupling on its heavy atoms can change the masses markedly.", "The moments are held in their order, which a real crystal may have lost at 300 K. Another order, even of nearly the same energy, can halve or double a heavy mass.", "Values are capped at 50 mₑ. A heavier mass is only rough, and the interpolation's noise can make it far too light.", "The remaining notes are on the crystal's structure and ground state.", "r²SCAN can choose the wrong magnetic order, or give one to a crystal that really has none."], "caution": "Some of these results are doubtful; see the notes after them.", "values": {"electron_mass_mₑ": 4.0, "electron_masses_by_direction_mₑ": {"along b": 2.5, "along a": 3.0, "along c": "over 50"}, "electron_density_of_states_mass_mₑ": 6.8, "effective_density_of_conduction_states_at_300_K_per_cm3": 4.4e+20, "distance_to_the_next_conduction_band_of_its_spin_eV": 0.28, "hole_mass_mₑ": 6.3, "hole_masses_by_direction_mₑ": {"along a": 5.2, "along c": 5.5, "along b": 10}, "hole_density_of_states_mass_mₑ": 9.7, "effective_density_of_valence_states_at_300_K_per_cm3": 7.6e+20, "distance_to_the_next_valence_band_of_its_spin_eV": 0.0}, "structure": {"cell": {"a": 7.057, "b": 7.09, "c": 6.921}, "sites": [["Na", "2a", 0, 0, 0], ["Cu", "2d", 0, 0, 0.5], ["Hg", "4l", 0, 0.5, 0.2552], ["F", "4i", 0, 0.3044, 0], ["F", "4j", 0, 0.2706, 0.5], ["F", "8o", 0.1805, 0, 0.2968]], "relaxed_in": "r²SCAN", "starting_structure": "a calculated one from the Alexandria database"}, "ground_state": {"method": "r²SCAN", "program": "dft", "energy_above_hull_meV_per_atom": 33, "magnetic_order": "antiferromagnetic"}, "notes_on_the_results": {"notes": ["Electrons: 2.51 mₑ along b, 2.97 along a and 85 along c, with a harmonic mean of 4.02. Their density-of-states mass, with all bands and valleys, is 6.79 mₑ. At the edge's own wavevector, the next band of its spin lies 0.41 eV higher. Among the states within 0.1 eV of the edge, that vertical distance falls to about 0.28 eV.", "The gap of these bands, 1.20 eV, is well under HSE06's, 2.59, but HSE06 can overstate the gaps of such compounds, so either may be the nearer.", "The magnetic cell is twice as large as the crystal's primitive cell. That folds the bands, so the next band can be the same one, brought from another wavevector.", "The remaining notes are on the crystal's structure and ground state.", "Without a U, the gap in r²SCAN of a compound with moments on an open d shell can be several times too narrow."], "on_the_method": {"known_error": "We have no test on magnets or on bands as narrow as its electrons' and holes', whose masses depend strongly on the functional, and whose real carriers often hop as small polarons."}}, "run_times": {"this_property": ["r²SCAN single point with band energies, 6 runs (24 atoms, 128 k-points, spin-polarised): from 40 s (bands at 320 k-points) to 80 s (bands at 268 k-points) on 16 vCPUs, summing to 5.1 min.", "BoltzTraP2, band interpolation and Boltzmann transport (24 atoms, 14 bands, 557 irreducible k-points): 5 s on 4 vCPUs (AMD EPYC).", "Together these used 81 vCPU-minutes."]}}